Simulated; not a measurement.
{"material": "amorphous Zr₆₀B₂₆Ta₁₄", "family": "amorphous metals", "design": {"base": "Zr", "second": "B", "second_percent": 26, "third": "Ta", "third_percent": 14, "fourth": null, "fourth_percent": 0}, "nominal_atomic_percent": {"B": 26.0, "Ta": 14.0, "Zr": 60.0}, "method": "One cell of this glass, which learned potentials quenched from the melt and DFT then relaxed. One cell's values scatter about the glass's. So fast a quench leaves more disorder than a real glass has, and the composition may really crystallise or unmix. VASP then calculated the cells in r²SCAN at one k-point, without spin. A cell counts as relaxed if no force is over 0.15 eV/Å. A learned potential proposes how the ions follow a strain, and directions in which it slides are pinned. That can leave one cell's modulus a fifth too high. The moduli are Voigt's averages, an upper bound. Neighbours are counted within the mean of their solid-angle shells (but within 0.4 Å of the sum of their covalent radii for a pair of B or P with B, Si, P or Ge), and their means are over the atoms. The mean bond length averages each kind of bond's median. The formation energy is from the elements' crystals and molecules, whose runs had their own cutoff and k-meshes, with no correction.", "check_against_measurements": {"summary": "Against measurements on amorphous metals, this method's mean error, and its root-mean-square error in a change, were: density 3% high and 9% (31 cases); Young's modulus 9% low and 17% (58 cases, and 2 with no value). Over amorphous materials of all sorts, they were 1% high and 2% for 50 bond lengths, and 1% high and 13% for 53 coordination numbers. No formation energy or thermal conductivity was compared. Magnetisations were compared almost only for alloys rich in Fe, Co and Ni. The spins start parallel, so a dilute alloy can keep a moment here and really be no ferromagnet, as Co₄₅Y₅₅ did, with 0.12 T.", "properties": {"density": {"bar": "missed, with an error in a change of 9%, against a bar of 5.5% and 80% for predicting no change", "least_change_taken_as_resolved": "10%"}, "Young's modulus": {"bar": "missed, with an error in a change of 17% (20% among films), against a bar of 11% and 81% for predicting no change", "least_change_taken_as_resolved": "22%"}}}, "caution": "Some of these results are doubtful; see the notes after them.", "atoms_in_the_cell": {"B": 26, "Ta": 14, "Zr": 60}, "density_g_per_cm3": 7.585, "mean_coordination": 11.84, "mean_bond_length_angstrom": 2.959, "formation_energy_ev_per_atom": -0.117, "failures": ["It gave no elastic constants. The learned potential, which proposes the ions' moves, kept sliding into other minima."], "structure_from_the_learned_potential": {"cubic_cell_side_angstrom": 12.247, "positions_angstrom": {"B": [[4.417, 7.449, 7.426], [10.341, 5.093, 10.111], [11.728, 9.696, 3.533], [6.609, 3.878, 2.129], [3.134, 9.525, 9.623], [6.431, 7.975, 10.73], [11.419, 1.08, 8.644], [2.85, 1.272, 11.587], [5.781, 3.419, 0.76], [10.031, 10.018, 11.169], [10.253, 10.613, 3.29], [9.06, 1.202, 11.934], [11.755, 10.127, 10.986], [5.737, 11.133, 10.723], [11.74, 4.926, 2.246], [6.688, 9.696, 11.046], [3.921, 5.068, 10.831], [2.141, 11.751, 4.219], [2.009, 7.299, 2.925], [9.038, 2.433, 5.309], [10.554, 3.753, 1.879], [7.984, 7.82, 7.404], [5.363, 4.343, 7.923], [4.775, 1.586, 4.467], [2.859, 4.369, 5.642], [7.653, 0.827, 0.548]], "Ta": [[7.992, 6.207, 5.862], [6.396, 6.455, 8.362], [1.559, 2.828, 7.133], [10.725, 10.271, 5.5], [10.848, 0.013, 10.698], [11.002, 1.818, 0.58], [9.72, 0.298, 4.714], [0.555, 6.692, 1.136], [11.332, 4.529, 11.996], [9.262, 5.786, 8.29], [3.581, 11.684, 10.278], [4.504, 2.871, 6.391], [12.16, 4.992, 8.789], [7.677, 10.682, 3.747]], "Zr": [[0.43, 5.443, 6.161], [3.552, 9.774, 7.273], [8.101, 8.74, 0.437], [8.181, 10.213, 6.751], [5.04, 8.38, 2.828], [10.715, 3.122, 7.073], [10.505, 7.779, 6.828], [10.929, 10.263, 8.593], [6.253, 11.069, 1.038], [1.169, 9.912, 5.556], [4.075, 7.291, 9.981], [4.438, 4.062, 3.068], [5.984, 1.463, 2.339], [5.785, 9.571, 8.842], [0.083, 0.428, 6.281], [1.674, 4.987, 3.518], [1.19, 11.416, 8.996], [3.526, 3.412, 0.176], [0.983, 11.9, 0.012], [9.214, 8.402, 3.675], [11.093, 7.511, 10.664], [9.399, 11.534, 1.228], [8.521, 8.644, 9.553], [3.318, 0.251, 1.622], [0.606, 2.28, 10.336], [9.577, 2.706, 9.947], [6.822, 0.66, 5.502], [1.59, 5.583, 10.816], [5.856, 5.911, 0.308], [5.223, 5.573, 5.706], [9.873, 4.815, 4.256], [6.912, 3.46, 4.476], [3.277, 6.579, 1.041], [3.296, 0.393, 6.722], [7.547, 3.497, 7.347], [8.221, 3.468, 0.463], [3.158, 5.244, 7.995], [1.587, 8.927, 11.361], [4.506, 11.158, 4.211], [9.841, 6.326, 1.433], [2.353, 1.959, 4.284], [4.496, 9.298, 12.006], [8.082, 11.621, 10.58], [1.021, 2.917, 1.417], [7.132, 6.142, 3.052], [8.268, 5.985, 10.955], [5.926, 0.579, 8.548], [9.214, 0.597, 7.708], [8.92, 1.969, 2.738], [12.23, 12.104, 3.034], [5.571, 1.296, 11.539], [6.009, 4.013, 10.257], [6.102, 8.471, 5.688], [2.925, 7.339, 5.22], [12.06, 7.353, 3.893], [11.36, 9.384, 1.119], [11.623, 2.753, 4.038], [2.007, 9.59, 2.439], [1.361, 7.88, 8.27], [3.598, 2.446, 9.395]]}}, "structure_relaxed_by_dft": {"cubic_cell_side_angstrom": 12.197, "positions_angstrom": {"B": [[4.444, 7.462, 7.379], [10.33, 5.141, 10.159], [11.74, 9.565, 3.565], [6.386, 3.947, 2.063], [3.045, 9.535, 9.49], [6.351, 7.968, 10.633], [11.27, 1.08, 8.653], [2.82, 1.33, 11.483], [5.742, 3.416, 0.621], [9.96, 9.979, 11.197], [10.365, 10.547, 3.258], [9.033, 1.218, 12.0], [11.689, 10.131, 11.016], [5.691, 11.157, 10.611], [11.656, 4.793, 2.274], [6.584, 9.703, 10.991], [3.9, 5.049, 10.698], [2.124, 11.698, 4.649], [2.142, 7.065, 2.916], [8.895, 2.361, 5.29], [10.38, 3.69, 1.897], [8.102, 7.714, 7.435], [5.447, 4.388, 7.899], [4.845, 1.383, 4.723], [2.952, 4.557, 5.557], [7.576, 0.857, 0.573]], "Ta": [[8.143, 6.322, 5.747], [6.408, 6.488, 8.405], [1.6, 3.008, 6.786], [10.68, 10.32, 5.542], [10.764, 0.055, 10.71], [10.984, 1.747, 0.701], [9.751, 0.292, 4.606], [0.551, 6.604, 1.108], [11.317, 4.426, 11.981], [9.373, 5.702, 8.245], [3.511, 11.719, 10.074], [4.548, 2.946, 6.386], [12.12, 4.821, 8.822], [7.572, 10.486, 3.656]], "Zr": [[0.385, 5.441, 6.179], [3.449, 9.817, 7.056], [8.025, 8.733, 0.478], [8.167, 10.031, 6.661], [5.016, 8.362, 2.823], [10.694, 3.044, 7.037], [10.587, 7.768, 6.789], [10.822, 10.143, 8.645], [6.231, 11.098, 1.054], [1.015, 9.726, 5.64], [3.97, 7.323, 9.896], [4.397, 4.714, 3.048], [5.648, 1.595, 2.357], [5.632, 9.554, 8.811], [0.138, 0.47, 6.257], [1.586, 4.828, 3.474], [1.093, 11.229, 8.942], [3.474, 3.491, 0.228], [1.009, 11.797, 12.167], [9.294, 8.39, 3.614], [11.04, 7.511, 10.627], [9.369, 11.447, 1.294], [8.429, 8.662, 9.557], [3.307, 0.049, 1.395], [0.645, 2.184, 10.292], [9.555, 2.775, 9.921], [6.935, 0.615, 5.488], [1.583, 5.538, 10.785], [5.756, 5.909, 0.177], [5.372, 5.66, 5.732], [9.76, 4.652, 4.19], [6.762, 3.434, 4.411], [3.302, 6.776, 0.917], [3.22, 0.502, 6.805], [7.633, 3.499, 7.279], [8.159, 3.461, 0.52], [3.199, 5.249, 7.97], [1.543, 8.858, 11.292], [4.507, 11.161, 4.161], [9.836, 6.246, 1.397], [2.574, 1.898, 4.124], [4.389, 9.426, 11.903], [8.03, 11.632, 10.643], [1.1, 2.673, 1.442], [7.186, 6.192, 2.889], [8.252, 5.973, 10.94], [5.885, 0.617, 8.491], [9.149, 0.488, 7.712], [8.695, 1.861, 2.754], [0.18, 11.964, 3.081], [5.478, 1.298, 11.508], [6.025, 3.958, 10.182], [6.071, 8.475, 5.649], [2.881, 7.244, 5.255], [12.011, 7.16, 3.833], [11.347, 9.283, 1.152], [11.636, 2.645, 3.992], [1.973, 9.39, 2.543], [1.33, 7.798, 8.281], [3.549, 2.503, 9.324]]}}, "notes_on_the_results": {"known_limit": "This method's moduli of metallic glasses are probably too high for r²SCAN, because DFT's stresses are taken along the ions' moves that a learned potential proposes. "}, "run_times": ["melt and quench on the learned potential PET-MAD-S 1.6 (with VASP's single points, to correct its pressure), 6 runs (100 atoms): 4,775 to 7,348 s each on 4 vCPUs (AMD EPYC, Intel Xeon).", "r²SCAN relaxation in VASP, 6 runs (100 atoms): 1,260 to 4,164 s each on 16 vCPUs (AMD EPYC, Intel Xeon).", "r²SCAN elastic constants in VASP, 5 runs (100 atoms): 2,134 to 4,987 s each on 16 vCPUs (AMD EPYC).", "r²SCAN elastic constants in VASP, with no result: 494 s on 16 vCPUs (AMD EPYC)."]}